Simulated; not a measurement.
{"formula": "HfCr6P4", "space_group": "P-6m2", "property": "magnetic moments under pressure", "method": {"name": "r²SCAN, from cells of slightly less and more volume with the shape and atoms relaxed, at 0 K", "program": "dft", "known_error": "In our tests of r²SCAN on three strongly magnetic metals, the net moment's fall with pressure was within 12% of the measured one in two of them, but three times too small in YFe₂, and in 29 crystals whose d ln m/d ln V was 1 or more, another meta-GGA found no magnetic order in half, and typically differed by a factor of two in the rest."}, "notes": ["r²SCAN can give V, Cr or Mn moments that are too large, or that the real metal lacks, and may then make it far too soft. In one test, on ten metals in which a third or more of the atoms were of those elements and had at least 1 μB, three bulk moduli were 24 to 43% below the measured ones, and the rest within 18%.", "The values leave out spin–orbit coupling.", "The remaining notes are on the crystal's structure and ground state.", "r²SCAN puts the magnetic metals Cr, Fe and Co too low in energy beside many of their compounds, so one that has been made can seem unstable, most of all where that element is among its competing phases.", "r²SCAN can give a metal moments that are too large, or that the real one lacks, and can choose the wrong order."], "caution": "The crystal's structure or ground state is in some doubt; see the notes after the results.", "structure": {"cell": {"a": 6.953, "c": 3.49}, "sites": [["Hf", "1a", 0, 0, 0], ["Cr", "3j", 0.5375, 0.4625, 0], ["Cr", "3k", 0.2042, 0.7958, 0.5], ["P", "1c", "1/3", "2/3", 0], ["P", "3k", 0.8225, 0.1775, 0.5]], "relaxed_in": "r²SCAN", "starting_structure": "a calculated one, made by putting other elements into a structure from the Materials Project or the Crystallography Open Database and relaxing it with the learned potential PET-OMat"}, "values": {"log_moment_slope_with_log_volume": 2.17, "hydrostatic_bulk_modulus_GPa": 134}, "ground_state": {"method": "r²SCAN", "program": "dft", "energy_above_hull_meV_per_atom": 32, "magnetic_order": "ferrimagnetic", "kind_of_order_is_decided_in_this_method": false}, "notes_on_the_results": {"notes": ["With 2% less and more volume (steps of 0.02 in ln V), and the shape and atoms relaxed, in the same magnetic order, the pressure changes by +2.86 and −2.51 GPa, which is a bulk modulus of 134 GPa. Each 1% of volume changes a by 0.37% and c by 0.26%.", "The integral of the spin density's size, which is 1.31 μB per atom, changes by −4.29% when squeezed and by +4.39% when stretched, so d ln m/d ln V is 2.17. The net moment changes by −0.014 and +0.007 μB per formula unit.", "The remaining notes are on the crystal's structure and ground state.", "The magnetic order is undecided, since the lowest states are too close to rank with confidence.", "A non-collinear magnetic order, of which none was calculated, is likely to be lower.", "In its magnetic order, a distortion strains the crystal by up to 0.4% and shifts atoms by up to 0.05 Å, which is averaged out in the structure that is given."]}, "run_times": {"this_property": ["r²SCAN relaxation in a fixed cell, 6 runs (11 atoms, 600 k-points, spin-polarised): from 49 s (4 steps) to 76 s (5 steps) on 16 vCPUs (AMD EPYC), summing to 6.2 min."]}}